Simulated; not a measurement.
{"material": "Tb on CdS(0001)", "family": "semiconductors under one contact", "design": {"semiconductor": "CdS", "face": "(0001)", "contact": "Tb"}, "name": "Tb on CdS(0001)", "semiconductor": "CdS", "semiconductor_face": "(0001)", "contact": "Tb", "contact_structure": "hcp", "contact_space_group": "P6_3/mmc", "spin": "none, so any magnetic order is left out", "terminating_element": null, "segregated_element": null, "method": "Periodic cells of alternating semiconductor and contact, each with two interfaces and its own orientation of the contact, which takes the strain. The learned potential PET-MAD chose each cell's endings and arrangement. Our DFT code then relaxed all but the semiconductor's middle in r²SCAN (PAW, 480 eV). A barrier joins r²SCAN's Fermi level to the bulk's HSE06 band edges through the electrostatic potential in that middle, with spin–orbit coupling in the valence edge. It is the named face's, and the interface energy is the mean of that face's and the opposite one's. The interface energy is against the bulk semiconductor and the strained contact, whose strain energy is the learned potential's, at the chemical potentials given, which are in the middle of any range that is left free, and against the pure element for any added atoms. That with no reservoir has each cell at the potentials that favour it least, of those that the two crystals allow. A relaxation has settled once its forces are under 0.12 eV/Å and the next step promises under 0.03 eV, or once they are under 0.35 eV/Å and two steps have gained under 0.03 eV.", "check_against_measurements": {"summary": "The calculated electron barriers were compared with 84 published values, for cleanly laid metals and a few silicides on 16 semiconductors, and their difference between two semiconductors under one contact was 0.42 eV off (root mean square), or 0.38 eV without two partly finished cases. Diamond, SiC, GaN and ZnO were then set aside, as their barriers had been 0.6 to 1.2 eV off in separate checks of changing the contact, and on the other eleven it was 0.30 eV off, against 0.58 eV for predicting none, with barriers that were 0.16 eV too low on average, and nearly 0.4 eV on ZnS, ZnTe and CdTe. The difference between two contacts on one III–V crystal was worse than predicting none, and so was that between two nitrides or other such compounds on Si or Ge. On Ge, counting a later comparison, six of the seven contacts that were calculated under 0.35 eV measure 0.49 to 0.60. The ordered alloys, InAs, GaSb, AlSb, AlP, BP, BAs, BeTe, CdSe, the polar faces of CdS, compound contacts on any of these but Si and Ge, hole barriers, interface energies and the effect of changing the face are unchecked.", "properties": {"electron barrier": {"bar": "missed, with an error in a change of 0.42 eV, against a bar of 0.40 and 1.50 for predicting no change, once two partly finished cases are counted", "least_change_taken_as_resolved": "0.45 eV"}}, "failed": {"a barrier's change between two contacts on one III–V crystal": "an error in a change of 0.22 eV, against a bar of 0.40 and 0.17 for predicting no change", "a barrier's change between two nitrides or other such compounds on Si or Ge": "an error in a change of 0.36 eV, against a bar of 0.40 and 0.26 for predicting no change"}}, "known_limit": "Where our DFT code holds a lanthanide's 4f shell in the core, it uses pslibrary's PAW files with an added f projector. That projector was set by agreement with VASP, so a repeat in VASP isn't wholly independent.", "notes": ["on this polar face the barrier is rough, as the potential's slope in the semiconductor's middle is followed in a straight line to the face", "the 4f electrons of Tb are held in the core, as for a trivalent atom", "every interface is clean and at 0 K; the search lets the outer 3 to 4 Å of each crystal mix, which for a reactive metal can take up most or all of the contact, as that may be only 11 Å thick", "the search is short and can miss the lowest arrangement, and the barriers have no image lowering or band bending", "the k-mesh is shifted to leave out the zone's centre, so states at a band's very edge aren't sampled; a negative barrier means that the Fermi level lies in the band, and its size is rough", "VASP supplied the band edges' small steps from the k-mesh to the true extrema, and the spin–orbit shift", "the learned potential was given Y in place of Tb", "the search could add or remove outer atoms, so the element that meets the contact needn't be the one that usually ends this face"], "caution": "Some of these results are doubtful; see the notes after them.", "electron_barrier_eV": -0.31, "hole_barrier_eV": 2.47, "hse06_band_gap_eV": 2.16, "interface_energy_J_per_m2": -4.65, "interface_energy_with_no_reservoir_J_per_m2": -3.79, "values_are": "means over the cells", "cells_without_a_result": 0, "barrier_standard_error_eV": 0.14, "barrier_standard_error_is": "from the 0.14 eV by which such a contact's cells usually scatter", "chemical_potentials_against_the_elements_eV": {"Cd": -0.81, "S": -0.81, "Tb": 0.0}, "cells": [{"contact_face": "(0001)", "contact_strains_percent": [-1.1, -1.1], "area_angstrom2": 45.2, "formula": "Cd21S27Tb22", "electron_barrier_eV": -0.31, "hole_barrier_eV": 2.47, "interface_energy_J_per_m2": -4.65, "rough_electron_barrier_at_the_opposite_face_eV": 0.2, "depth_of_the_deepest_atom_whose_bonding_differs_from_the_bulks_angstrom": 6.8, "k_mesh": [4, 4, 1], "largest_force_eV_per_angstrom": 0.063, "relaxation_settled": true, "thickest_mixed_layer_angstrom": 5.4, "contact_atoms": 22, "contact_atoms_over_3.6_angstrom_from_the_semiconductors": 5, "structure_from_the_learned_potential": {"lattice_angstrom": [[0.0, 7.223, 0.0], [-6.256, -3.612, 0.0], [-2.088, 1.555, 40.176]], "species": ["Tb", "Tb", "Tb", "Tb", "S", "S", "S", "S", "Tb", "Tb", "Tb", "S", "Cd", "Cd", "Cd", "S", "S", "S", "Cd", "Cd", "Cd", "S", "S", "S", "Cd", "Cd", "Cd", "S", "S", "S", "Cd", "Cd", "Cd", "S", "S", "S", "Cd", "Cd", "Cd", "S", "S", "S", "Cd", "Cd", "Cd", "Cd", "S", "Cd", "S", "S", "Tb", "Tb", "Cd", "Tb", "S", "S", "S", "Tb", "Tb", "Tb", "Tb", "S", "Tb", "Tb", "Tb", "Tb", "Tb", "Tb", "Tb", "Tb"], "cartesian_positions_angstrom": [[-2.122, 4.863, -17.176], [-5.194, 3.007, -17.177], [-5.262, -0.628, -17.175], [-2.109, 1.212, -17.159], [-0.022, 4.822, -15.417], [-3.262, -0.576, -15.364], [0.012, 1.101, -15.369], [-3.076, 3.102, -15.365], [-0.89, 2.898, -13.718], [-4.181, 1.419, -13.714], [-1.254, -0.689, -13.713], [-2.106, 1.21, -12.083], [-4.871, -0.535, -11.352], [-5.461, 3.304, -11.352], [-2.251, 4.476, -11.355], [-4.191, -0.02, -8.908], [-6.237, 3.616, -8.905], [-2.107, 3.637, -8.91], [-4.172, 2.395, -8.041], [-0.025, 2.416, -8.041], [-2.083, -1.189, -8.041], [-6.256, -1.204, -5.5], [-2.085, 6.019, -5.5], [-4.17, 2.408, -5.5], [-4.17, 0.0, -4.666], [0.0, 0.0, -4.666], [-2.085, 3.612, -4.666], [-4.17, 0.0, -2.112], [0.0, 0.0, -2.112], [-2.085, 3.612, -2.112], [-6.256, -1.204, -1.277], [-2.085, 6.019, -1.277], [-4.17, 2.408, -1.277], [-6.256, -1.204, 1.277], [-2.085, 6.019, 1.277], [-4.17, 2.408, 1.277], [-4.17, 0.0, 2.112], [0.0, 0.0, 2.112], [-2.085, 3.612, 2.112], [-4.17, 0.0, 4.666], [0.0, 0.0, 4.666], [-2.085, 3.612, 4.666], [-6.256, -1.204, 5.5], [-2.085, 6.019, 5.5], [-4.17, 2.408, 5.5], [-5.561, 3.296, 7.894], [-1.819, -0.199, 7.78], [-3.559, 1.552, 8.323], [-5.111, -1.502, 8.735], [-2.066, 3.705, 9.033], [-2.808, -1.126, 10.108], [-5.976, 0.534, 10.177], [-5.558, 3.886, 10.883], [-3.001, 2.513, 11.22], [-1.47, 4.669, 12.206], [-4.42, -0.293, 12.284], [-1.343, 0.964, 12.393], [-0.063, 6.402, 13.856], [-3.514, 4.756, 13.941], [-0.294, 2.871, 14.003], [-3.29, 1.101, 14.399], [-2.109, -0.91, 15.583], [-1.045, 4.489, 17.171], [-4.196, 2.806, 17.209], [-1.014, 0.981, 17.179], [-4.251, -0.815, 17.245], [-0.029, 2.765, 20.154], [-3.142, 0.983, 20.094], [-0.022, 6.358, 20.077], [-3.162, 4.579, 20.092]]}, "structure_relaxed_in_r2scan": {"lattice_angstrom": [[0.0, 7.223, 0.0], [-6.256, -3.612, 0.0], [-2.092, 1.637, 40.174]], "species": ["Tb", "Tb", "Tb", "Tb", "S", "S", "S", "S", "Tb", "Tb", "Tb", "S", "Cd", "Cd", "Cd", "S", "S", "S", "Cd", "Cd", "Cd", "S", "S", "S", "Cd", "Cd", "Cd", "S", "S", "S", "Cd", "Cd", "Cd", "S", "S", "S", "Cd", "Cd", "Cd", "S", "S", "S", "Cd", "Cd", "Cd", "Cd", "S", "Cd", "S", "S", "Tb", "Tb", "Cd", "Tb", "S", "S", "S", "Tb", "Tb", "Tb", "Tb", "S", "Tb", "Tb", "Tb", "Tb", "Tb", "Tb", "Tb", "Tb"], "cartesian_positions_angstrom": [[-2.132, 4.844, -17.198], [-5.217, 3.025, -17.193], [-5.266, -0.612, -17.186], [-2.119, 1.213, -17.166], [-0.033, 4.832, -15.441], [-3.245, -0.609, -15.393], [0.024, 1.156, -15.377], [-3.132, 3.108, -15.379], [-0.985, 2.941, -13.784], [-4.175, 1.337, -13.789], [-1.2, -0.621, -13.786], [-2.126, 1.212, -12.063], [-4.875, -0.562, -11.386], [-5.495, 3.229, -11.346], [-2.209, 4.55, -11.358], [-4.176, -0.026, -8.912], [-6.226, 3.617, -8.887], [-2.1, 3.637, -8.906], [-4.159, 2.389, -8.049], [-0.011, 2.425, -8.049], [-2.078, -1.194, -8.044], [-6.256, -1.204, -5.5], [-2.085, 6.019, -5.5], [-4.17, 2.408, -5.5], [-4.17, 0.0, -4.666], [0.0, 0.0, -4.666], [-2.085, 3.612, -4.666], [-4.17, 0.0, -2.112], [0.0, 0.0, -2.112], [-2.085, 3.612, -2.112], [-6.256, -1.204, -1.277], [-2.085, 6.019, -1.277], [-4.17, 2.408, -1.277], [-6.256, -1.204, 1.277], [-2.085, 6.019, 1.277], [-4.17, 2.408, 1.277], [-4.17, 0.0, 2.112], [0.0, 0.0, 2.112], [-2.085, 3.612, 2.112], [-4.17, 0.0, 4.666], [0.0, 0.0, 4.666], [-2.085, 3.612, 4.666], [-6.256, -1.204, 5.5], [-2.085, 6.019, 5.5], [-4.17, 2.408, 5.5], [-5.465, 3.287, 8.043], [-1.689, -0.114, 7.722], [-3.422, 1.578, 8.267], [-4.89, -1.57, 9.003], [-1.785, 3.832, 8.951], [-2.522, -0.976, 10.189], [-5.762, 0.584, 10.292], [-5.528, 3.795, 10.975], [-2.831, 2.705, 11.065], [-1.382, 4.669, 12.259], [-4.43, -0.56, 12.333], [-1.387, 0.949, 12.28], [-0.148, 6.417, 13.951], [-3.465, 4.66, 14.02], [-0.337, 2.808, 14.024], [-3.379, 1.077, 14.247], [-2.206, -0.853, 15.586], [-1.063, 4.542, 17.147], [-4.27, 2.826, 17.12], [-1.104, 1.024, 17.165], [-4.325, -0.804, 17.234], [-0.104, 2.749, 20.119], [-3.248, 0.97, 20.056], [-0.072, 6.361, 20.027], [-3.22, 4.568, 20.024]]}}], "notes_on_the_results": {"notes": ["in cell 1 the two interfaces together are rich in the semiconductor's anions, as the search could choose among a face's endings and add atoms; a real contact with fewer to draw on could have another barrier", "at electron barriers under 0.18 eV the Fermi level is inside r²SCAN's own conduction band, whose electrons may hold the barrier up", "in its cell the two crystals have mixed, so the interface isn't abrupt: the barrier there is that of the mixed layer found, and not of the contact's own crystal and face, and the interface energy includes the heat of that reaction, as far as this thin cell and short search let it go", "the search could add or remove atoms at the chemical potentials given, as if from a reservoir, and the interface energy includes what that gained; had the two crystals been their only source, with pure elements left over, the same cells would give −3.79 J/m², or less if those elements reacted in turn", "the calculated gap is 0.2 to 0.4 eV narrower than the measured one"]}, "run_times": ["structure search with the learned potential PET-MAD, 2 runs (70 to 157 atoms): 259 to 979 s each on 16 vCPUs (AMD EPYC, Intel Xeon).", "r²SCAN relaxation in our DFT code (70 atoms): 106 s on 16 vCPUs (Intel Xeon).", "r²SCAN single point in our DFT code (70 atoms): 294 s on 16 vCPUs (AMD EPYC)."]}